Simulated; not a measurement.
{"title": "The residual resistivity of W (bcc) with Cl on sites of W, 6.0 for each 100 of all its sites", "composition, at.%": {"W": 94.0, "Cl": 6.0}, "the perfect crystal": "W (bcc), Im-3m (229)", "series": ["The residual resistivity of W (bcc) with Cl on sites of W", "The residual resistivity of W (bcc) with defects, about 6 for each 100 of all the crystal's sites", "The residual resistivity of metals with Cl on sites of the host, about 6 for each 100 of all the crystal's sites"], "method": "The Kubo–Greenwood formula, summed by our own script on the levels and velocities of plane-wave PAW DFT in VASP 6.6.1, in r²SCAN, PBEsol and LDA, all on structures that PBEsol relaxed at 400 eV on 2×2×2 k-points. Each method has one self-consistent run on each cell, on 8 other inequivalent k-points, at 400 eV, with a Gaussian smearing of 0.1 eV and the PBE PAW datasets Cl and W. The runs have no spin, and no moments were tried. A periodic cell conducts perfectly by itself, so each one's conductivity, as a mean over directions, was summed with an added scattering rate η of 0.1 to 0.5 eV (a Lorentzian's half width), and fitted to 1/(ρ + aη) + cη. The result is the cells' mean ρ, and the extrapolation is our own. The atoms are at rest, so it leaves out phonons, as well as grain boundaries, surfaces, spin–orbit coupling and localisation beyond the cell.", "structures found by": "Three supercells of different shapes each had 200 W sites. In each, 12 random W atoms were replaced by Cl. Each cell was shaken and relaxed on the learned potential PET-MAD, and PBEsol then relaxed its atoms and its cell. The disorder is frozen in, and wasn't annealed. We didn't calculate whether the crystal would hold so much, or would hold it in this form, so a real film may instead have other defects, clusters or a second phase.", "our tests": "We compared about 680 of our results with about 3 defects for each 100 sites, in PBEsol, with the dilute limit by another method and program, which they needn't match exactly. In hosts with ample carriers, about 530 defects with no spin gave a median of 0.99 times that limit, with four fifths between 0.78 and 1.22 times, and all between 0.3 and 2.5. Another 70 weak scatterers, whose limit is under 5 µΩ·cm, gave 0.8 to 2.3 times, and 34 that were run with spin 0.2 to 1.9. In semimetals and other hosts with few carriers, 46 gave 0.1 to 3.3 times. That leaves out the cases that we call unresolved and ten whose guests lay in another place, and no larger amount was compared. The functionals share these errors, so their spread is no bound on them.", "lab check": "This method narrowly passed its lab check on crystals. r²SCAN (or PBEsol, for three with moments) was off by a factor of 1.32 on average, where our limit for passing is 1.35, against the measured residual resistivities of 21 crystals with 2 to 26% of vacancies or solutes. It gave 0.6 to 1.3 times the measured value, but 3.5 times for one nitride whose perfect crystal is unstable. It put in the right order all ten pairs that differ only in amount, and whose measured values differ by over 20%. None had interstitials or exchanged atoms, and none was of NiAl, TiN, Ru, Mo, Rh or Ir.", "doubts": ["Spin–orbit coupling, which these values lack, raised the resistivity of a lone defect of their sort by 37% in our other runs.", "Some of these results are doubtful; see the notes after them."], "results": {"r²SCAN": {"the residual resistivity, in µΩ·cm": 72.7, "the same from each cell alone, µΩ·cm": [70.1, 68.5, 79.5], "the same from η of 0.2 to 0.6 eV, µΩ·cm": 74.9, "the same for the perfect crystal, which should give zero, µΩ·cm": 0.1, "states at the Fermi level, per eV and atom": 0.42, "the perfect crystal's states there": 0.4}, "PBEsol": {"the residual resistivity, in µΩ·cm": 66.0, "the same from each cell alone, µΩ·cm": [60.5, 66.8, 70.6], "the same from η of 0.2 to 0.6 eV, µΩ·cm": 68.4, "the same for the perfect crystal, which should give zero, µΩ·cm": 0.1, "states at the Fermi level, per eV and atom": 0.46, "the perfect crystal's states there": 0.44}, "LDA": {"the residual resistivity, in µΩ·cm": 63.9, "the same from each cell alone, µΩ·cm": [58.3, 65.7, 67.7], "the same from η of 0.2 to 0.6 eV, µΩ·cm": 66.1, "the same for the perfect crystal, which should give zero, µΩ·cm": 0.1, "states at the Fermi level, per eV and atom": 0.47, "the perfect crystal's states there": 0.45}}, "the methods' range, as % of their mean": 13, "the resistivity over the number of defects for each 100 of all the sites, µΩ·cm": {"r²SCAN": 12, "PBEsol": 11, "LDA": 11}, "each element's rough share of the states at the Fermi level within the atoms' spheres, in r²SCAN, %": {"W": 98, "Cl": 2}, "the relaxed cells, in PBEsol": {"density, g/cm³": 18.6, "the perfect crystal's density, g/cm³": 19.7, "swelling over the perfect crystal with as many sites, % by volume (unsure by 0.5 points or more)": 0.3, "the largest principal strain of any cell against the perfect crystal, at equal volumes, % (unsure by up to 2 points)": 0.1, "rms move of the atoms from their sites, Å": 0.16, "shortest and typical distance from an atom of the first element to the nearest of the second, Å": {"Cl–Cl": [2.53, 3.15], "Cl–W": [2.3, 2.41], "W–W": [2.59, 2.69]}}, "the first cell": {"vectors, Å": [[-3.138, -6.286, -12.577], [3.151, -12.581, 6.29], [-14.153, -1.565, 4.721]], "atoms, Å": [["Cl", -4.69, -16.85, -4.75], ["Cl", -7.87, -17.24, 2.04], ["Cl", -1.7, -14.21, -2.06], ["Cl", -0.04, -13.34, -0.04], ["Cl", -9.98, -9.38, -0.01], ["Cl", -9.18, -6.68, 0.04], ["Cl", -9.55, -12.2, 6.19], ["Cl", -1.58, -4.72, -0.84], ["Cl", -0.02, -9.45, 2.6], ["Cl", -4.28, -7.88, 4.81], ["Cl", -1.62, -4.74, 2.11], ["Cl", -11.06, -4.68, 4.24], ["W", -9.43, -18.86, -3.15], ["W", -7.88, -17.32, -4.71], ["W", -6.27, -15.71, -6.29], ["W", -6.29, -18.86, -3.13], ["W", -3.13, -15.74, -6.29], ["W", -1.54, -14.13, -7.88], ["W", -1.52, -17.31, -4.71], ["W", -14.15, -14.14, -4.71], ["W", -12.56, -12.59, -6.28], ["W", -14.14, -17.28, -1.59], ["W", -12.54, -15.71, -3.14], ["W", -10.99, -14.12, -4.71], ["W", -9.4, -12.57, -6.28], ["W", -7.87, -10.96, -7.87], ["W", -6.29, -9.43, -9.45], ["W", -4.74, -7.8, -11.03], ["W", -12.58, -18.84, 0.01], ["W", -10.99, -17.28, -1.56], ["W", -9.42, -15.73, -3.13], ["W", -7.87, -14.15, -4.67], ["W", -6.29, -12.6, -6.31], ["W", -4.7, -10.98, -7.77], ["W", -3.13, -9.42, -9.45], ["W", -7.85, -17.3, -1.56], ["W", -6.27, -15.74, -3.16], ["W", -4.71, -14.04, -4.71], ["W", -3.12, -12.56, -6.3], ["W", -1.55, -10.98, -7.88], ["W", -4.71, -17.32, -1.54], ["W", -3.15, -15.74, -3.15], ["W", -1.55, -14.14, -4.82], ["W", -0.01, -15.71, -3.12], ["W", -15.73, -9.41, -6.29], ["W", -14.12, -7.8, -7.81], ["W", -14.13, -10.99, -4.74], ["W", -12.56, -9.43, -6.29], ["W", -11.0, -7.85, -7.87], ["W", -14.13, -14.14, -1.6], ["W", -12.56, -12.56, -3.14], ["W", -10.99, -11.01, -4.73], ["W", -9.41, -9.43, -6.3], ["W", -7.87, -7.84, -7.86], ["W", -6.28, -6.27, -9.41], ["W", -12.58, -15.71, 0.0], ["W", -10.99, -14.15, -1.57], ["W", -9.42, -12.57, -3.13], ["W", -7.85, -11.0, -4.73], ["W", -6.28, -9.43, -6.29], ["W", -4.72, -7.85, -7.88], ["W", -3.11, -6.3, -9.44], ["W", -11.04, -17.28, 1.55], ["W", -9.43, -15.71, 0.01], ["W", -7.85, -14.16, -1.57], ["W", -6.3, -12.55, -3.14], ["W", -4.71, -10.98, -4.71], ["W", -3.13, -9.42, -6.27], ["W", -15.71, -9.42, -3.14], ["W", -6.28, -15.71, 0.01], ["W", -4.78, -14.15, -1.53], ["W", -3.13, -12.58, -3.12], ["W", -1.56, -11.0, -4.73], ["W", -3.12, -15.72, -0.02], ["W", 0.03, -12.55, -3.2], ["W", 0.01, -15.82, 0.0], ["W", -14.13, -7.84, -4.71], ["W", -12.58, -6.27, -6.28], ["W", -14.14, -10.99, -1.58], ["W", -12.57, -9.42, -3.13], ["W", -11.02, -7.9, -4.77], ["W", -9.42, -6.29, -6.28], ["W", -12.57, -12.57, 0.0], ["W", -10.97, -11.01, -1.58], ["W", -9.4, -9.43, -3.18], ["W", -7.85, -7.85, -4.73], ["W", -6.26, -6.31, -6.27], ["W", -4.71, -4.76, -7.84], ["W", -12.47, -15.69, 3.16], ["W", -10.98, -14.15, 1.56], ["W", -9.41, -12.59, -0.01], ["W", -7.86, -10.99, -1.57], ["W", -6.28, -9.43, -3.16], ["W", -4.7, -7.85, -4.7], ["W", -3.12, -6.3, -6.29], ["W", -9.4, -15.74, 3.15], ["W", -7.84, -14.12, 1.54], ["W", -6.3, -12.55, 0.0], ["W", -4.72, -11.0, -1.57], ["W", -3.13, -9.45, -3.13], ["W", -1.56, -7.85, -4.71], ["W", -6.29, -15.72, 3.14], ["W", -4.72, -14.16, 1.58], ["W", -3.19, -12.55, 0.01], ["W", -1.57, -10.98, -1.56], ["W", -14.13, -11.01, 1.58], ["W", -1.59, -14.16, 1.62], ["W", 1.59, -14.12, 1.58], ["W", -15.71, -6.28, -3.13], ["W", -14.15, -7.84, -1.57], ["W", -12.57, -6.26, -3.16], ["W", -12.66, -9.4, 0.02], ["W", -11.01, -7.83, -1.62], ["W", -9.46, -6.25, -3.21], ["W", -7.81, -4.7, -4.77], ["W", -12.55, -12.58, 3.14], ["W", -10.99, -11.01, 1.58], ["W", -7.86, -7.83, -1.62], ["W", -6.31, -6.29, -3.14], ["W", -4.71, -4.71, -4.71], ["W", -10.95, -14.08, 4.74], ["W", -9.41, -12.59, 3.09], ["W", -7.84, -10.99, 1.6], ["W", -6.31, -9.43, -0.01], ["W", -4.7, -7.86, -1.56], ["W", -3.15, -6.29, -3.13], ["W", -1.57, -4.71, -4.69], ["W", -9.44, -15.7, 6.32], ["W", -7.84, -14.15, 4.7], ["W", -6.3, -12.59, 3.14], ["W", -4.71, -11.01, 1.57], ["W", -3.15, -9.44, 0.01], ["W", -1.57, -7.89, -1.59], ["W", -4.69, -14.14, 4.73], ["W", -3.15, -12.58, 3.14], ["W", -1.59, -11.02, 1.6], ["W", 0.02, -9.47, -0.09], ["W", -1.57, -14.17, 4.74], ["W", -0.01, -12.58, 3.21], ["W", 1.53, -11.06, 1.6], ["W", -14.14, -4.7, -1.57], ["W", -14.16, -7.85, 1.6], ["W", -12.61, -6.27, 0.01], ["W", -11.01, -4.73, -1.46], ["W", -12.58, -9.41, 3.14], ["W", -10.98, -7.84, 1.62], ["W", -7.88, -4.71, -1.58], ["W", -6.31, -3.15, -3.13], ["W", -11.01, -11.01, 4.72], ["W", -9.41, -9.44, 3.19], ["W", -7.84, -7.85, 1.64], ["W", -6.26, -6.27, -0.02], ["W", -4.74, -4.72, -1.6], ["W", -3.14, -3.14, -3.12], ["W", -11.02, -14.13, 7.86], ["W", -7.88, -11.03, 4.75], ["W", -6.28, -9.46, 3.16], ["W", -4.74, -7.87, 1.55], ["W", -3.17, -6.32, 0.01], ["W", -7.85, -14.15, 7.89], ["W", -6.28, -12.62, 6.3], ["W", -4.76, -11.05, 4.72], ["W", -3.21, -9.42, 3.19], ["W", -1.59, -7.92, 1.56], ["W", 0.05, -6.32, 0.0], ["W", -3.14, -12.56, 6.28], ["W", -1.6, -11.04, 4.69], ["W", 0.01, -12.54, 6.28], ["W", 1.59, -11.01, 4.72], ["W", -14.15, -4.7, 1.59], ["W", -12.55, -6.28, 3.13], ["W", -11.0, -4.71, 1.48], ["W", -9.44, -3.13, 0.0], ["W", -12.58, -9.43, 6.31], ["W", -10.98, -7.9, 4.76], ["W", -9.45, -6.26, 3.23], ["W", -7.87, -4.73, 1.59], ["W", -6.32, -3.14, 0.0], ["W", -10.95, -11.03, 7.88], ["W", -9.42, -9.37, 6.31], ["W", -7.82, -7.86, 4.73], ["W", -6.3, -6.29, 3.13], ["W", -4.76, -4.71, 1.55], ["W", -3.18, -3.12, 0.0], ["W", -1.56, -1.53, -1.6], ["W", -9.41, -12.6, 9.47], ["W", -7.84, -10.99, 7.87], ["W", -6.28, -9.45, 6.31], ["W", -3.15, -6.3, 3.15], ["W", -0.02, -3.09, 0.03], ["W", -1.45, -7.86, 4.69], ["W", 0.04, -6.23, 3.13], ["W", -12.58, -3.16, 3.16], ["W", -12.54, -6.27, 6.24], ["W", -9.43, -3.13, 3.15], ["W", -7.85, -1.57, 1.58], ["W", -7.83, -4.72, 4.76], ["W", -6.31, -3.14, 3.13], ["W", -4.72, -1.56, 1.57], ["W", -14.12, -20.41, -1.57]]}, "notes_on_the_results": {"doubts": ["In the relaxation up to 6 of a cell's atoms on sites moved by over 0.6 Å, so many of its defects may have changed their form, and the name says only how they began."]}, "run_times": ["relaxations with the learned potential PET-MAD, and not DFT, 4 runs (200 atoms): 24 to 73 s each on 4 vCPUs (AMD EPYC).", "PBEsol relaxation, in VASP, 9 runs (200 atoms): 775 to 6,562 s each on 32 vCPUs (AMD EPYC, Intel Xeon).", "r²SCAN single point with optical matrix elements, in VASP, 6 runs (200 atoms): 2,029 to 5,197 s each on 32 vCPUs (AMD EPYC, Intel Xeon).", "PBEsol single point with optical matrix elements, in VASP, 6 runs (200 atoms): 1,462 to 5,357 s each on 32 vCPUs (AMD EPYC, Intel Xeon).", "LDA single point with optical matrix elements, in VASP, 6 runs (200 atoms): 1,051 to 3,995 s each on 32 vCPUs (AMD EPYC, Intel Xeon)."]}